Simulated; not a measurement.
{"property": "capture of carriers at a defect's level", "host": "zinc-blende InP", "formula": "InP", "space_group": "F-43m", "defect": "Li on a site of In", "symbol": "Li_In", "level": "(-1/-2)", "series": ["Capture at the levels of Li_In in zinc-blende InP", "Capture at the (-1/-2) level of Li_In in zinc-blende InP, alone and with a neighbouring defect", "Capture at the (-1/-2) level of defects on a site of In in zinc-blende InP", "Capture at the (-1/-2) level of Li on a cation's site, in several hosts"], "method": "Every value is calculated by DFT, and not measured, in our plane-wave PAW DFT code. Each is under its method's name: the screened hybrid HSE06; DD-r²SCAN, which is r²SCAN with a share of 1/ε∞ = 0.103 of unscreened exact exchange; the middle-range hybrid HISS; or plain r²SCAN, whose gap is too narrow. The cell has 216 sites, on r²SCAN's lattice, with one mean-value k-point and smooth cutoffs centred on 300 eV (HSE06 and HISS) and 360 eV (DD-r²SCAN and r²SCAN). Each charge's start came from a search of many sites, shapes and spins in r²SCAN and HSE06. HSE06 relaxed those starts. To find two states that a downhill path joins, one charge's structure is then given the other charge and relaxed. Each method relaxed both states at those spins, and followed each along the line through the minima, with closed shells kept unpolarised. Lower electronic states were searched for at both minima's structures, and not at the other points. The points take a looser SCF tolerance than the default, which moved a test's energy by under 0.2 meV. Where the carrier leaves its orbital on the defect, the difference of the two curves is extended as a straight line. Levels have Kumagai and Oba's correction (Phys. Rev. B 89, 195205), and count from that method's own band edges. The ions beyond the cell are added, as a second vibration that a point charge displaces, to the relaxation energies, Huang–Rhys factors, light, barriers and cross-sections. Cross-sections follow Alkauskas, Yan and Van de Walle (Phys. Rev. B 90, 075202), on each method's anharmonic curves. All take HSE06's electron–phonon coupling with the bands within 26 meV of the edge, uncorrected for the cell's charge, and a point charge's Sommerfeld factor at HSE06's harmonic mean mass. That analysis is by our own code. There is no spin–orbit coupling, dispersion term, vibrational entropy or narrowing of the gap by vibrations.", "lab_check": {"result": "This kind missed most of the marks that were set before it was compared with measurements. Only its levels passed. The figures are HSE06's, mostly for Si, Ge and GaN, and no gate oxide or silicon nitride was checked.", "levels": "Passed in HSE06 and DD-r²SCAN, and missed in the other two. 55 of 57 were found, and missed by 0.13 eV on average (10% of the gap), and by up to 0.67. DD-r²SCAN's missed by 0.13, HISS's by 0.18 and r²SCAN's by 0.28. Differences within a host missed by 0.14 eV, which is 90% of their mean size, though those over 0.2 eV had the right sign in 93% of pairs. The only three in oxides (Ga₂O₃ and ZnO) were all about 0.4 eV too shallow (34 to 71% of their depth). HSE06's gaps of GaN and AlN are 8% too narrow, and the other hybrids' 5 to 16% too wide. Oxides' gaps may be further off.", "relaxation_energies": "Missed. 20 were too large by 0.17 eV on average (53% of the measured mean), as an offset and not a factor, and the other hybrids' were larger still. In GaN about 0.07 eV of that comes from how the measured ones are defined. Changes within a host were good to 28%, and those over 0.1 eV had the right sign in 96% of pairs. Ten phonon energies were 37% too low, largely as they leave out the ions beyond the cell.", "light": "Missed. All 16 energies were too low, by 0.45 eV on average (17%; DD-r²SCAN's missed by 12% and HISS's by 11%) and by up to 1.3 in ZnO, though changes over 0.2 eV within a host all had the right sign. Ten widths in GaN were within 11% on average, but their order was unreliable.", "cross_sections": "Missed badly. 30 of 44 got a value. The 16 that release under three times their relaxation energy were off by a median factor of 10, and by up to 10⁵. The other 14 were off by a median factor of about 6,000, and by up to 10¹⁰ or more, nearly all too low, as were all 7 at attractive centres.", "barriers": "Missed. The cross-sections' own had a value for only 11, which missed by 0.02 eV on average, or as much as their size. Of the 16 classical barriers on the curves, 8 were under 0.1 eV, and the rest were 0.12 to 2.3 eV. So a high barrier or a small cross-section here doesn't show that the real capture is slow."}, "known_error": "A random sample, of 69 levels of 25 defects, was repeated in HSE06 in a cell about twice as large, at one k-point. In gaps over 2 eV the levels moved by 0.3% of the gap on average, the relaxation energies by 1.5% of their mean and the barriers by 5% of theirs. In narrower gaps those were 1.3%, 7% and 27%, the last mostly in a few cases. Cross-sections typically moved under twofold, but at worst by over 10⁵ (in Ge). By the later, fuller set of those repeats, about one in nine distances between the minima, and one in seven Huang–Rhys factors, moved by 10% or more. Searching 26 crossings in all coordinates changed their barriers by about 20% of their mean, and lowered 5 by over 0.1 eV. In a small cell, VASP's HSE06 repeated 172 sums of the two relaxation energies to 0.3% of their mean in the wider gaps, and to 0.5% in the narrower. In one more it ended in another electronic state, and was 55% higher. A barrier that rests on an extended curve is rough. Searching 47 defects again, with three times the random moves, found a state that was over 0.1 eV lower at 5 of their 154 stable charges (3%), all in oxides.", "definitions": "Q is the mass-weighted distance along the straight line from the higher charge's minimum (x = 0) to the lower's (x = 1). A charge's relaxation energy is its energy at the other's structure above its own minimum. Its phonon energy is from the cell's curvature along Q about that minimum, and its Huang–Rhys factor counts the phonons in its relaxation. A barrier on the curves is the least classical energy at which the two states meet, with the carrier at its band's edge. Tunnelling or a crossing off the line can make a real activation energy far lower, and a repulsive centre's field adds to it. Marcus's is (released − λ)²/4λ, for the mean relaxation energy λ, where the two are within twofold. A capture is inverted if it releases more than the final charge's relaxation energy. Light's energies are vertical ones, between the level and that band's edge. They're given where they lie in the gap and both charges keep the carrier on the defect, and don't show that it glows. A width is at half height, for a Gaussian. It takes one vibration along the line for all those in the cell, and so is narrower than they would give wherever soft and stiff ones both take part. A cross-section is for direct capture by many phonons alone, into one final structure, and is the coefficient over √(3kT/m), with the density-of-states mass. It leaves out capture through excited or hydrogen-like states, other vibrations, Auger capture and light, so a real one can be far larger. The carrier is taken to be in its band, though many oxides trap holes by themselves. A host's atom between the sites, with an empty site beside it, has sometimes just swung aside by about 1 Å, with its bonds whole. A small v is a vacancy.", "notes_with_values_in_HSE06_unless_they_name_another_method": ["Some of these results are doubtful; see the notes after them."], "band_gap_eV": {"HSE06": 1.35, "DD-r²SCAN": 1.48, "HISS": 1.73, "r²SCAN": 1.03}, "level_above_valence_band_eV": {"HSE06": 0.32, "DD-r²SCAN": 0.36, "HISS": 0.53}, "distance_between_the_minima_u½Å": {"HSE06": 3.06, "DD-r²SCAN": 2.36, "HISS": 3.75}, "longest_move_of_an_atom_Å": {"HSE06": 0.24, "DD-r²SCAN": 0.16, "HISS": 0.33}, "part_of_each_relaxation_energy_from_ions_beyond_the_cell_eV": 0.03, "states": [{"charge": -1, "net_spin_μB": 1, "structure_in_HSE06": "One Li lies on a 4-fold site of In, with 4 P at 2.43 to 2.78 Å.", "relaxation_is_a_rough_one_from_an_extended_curve_in": "HSE06, DD-r²SCAN and HISS", "relaxation_energy_eV": {"HSE06": 0.22, "DD-r²SCAN": 0.13, "HISS": 0.39}, "phonon_energy_meV": {"HSE06": 10, "DD-r²SCAN": 8, "HISS": 14}, "Huang_Rhys_factor": {"HSE06": 19.0, "DD-r²SCAN": 14.0, "HISS": 26.0}}, {"charge": -2, "net_spin_μB": 0, "structure_in_HSE06": "One Li lies on a 4-fold site of In, with 4 P at 2.45 Å.", "relaxation_energy_eV": {"HSE06": 0.33, "DD-r²SCAN": 0.2, "HISS": 0.54}, "phonon_energy_meV": {"HSE06": 18, "DD-r²SCAN": 17, "HISS": 20}, "Huang_Rhys_factor": {"HSE06": 18.0, "DD-r²SCAN": 11.0, "HISS": 26.0}}], "electron_capture": {"reaction": "Li_In(-1) + e⁻ → Li_In(-2)", "centre": "repulsive", "energy_released_eV": {"HSE06": 1.03, "DD-r²SCAN": 1.11, "HISS": 1.2}, "barrier_rests_on_an_extended_curve_in": "DD-r²SCAN", "barrier_on_the_curves_eV": {"HSE06": 0.21, "DD-r²SCAN": "0.4 to 0.6, by where the extension begins", "HISS": 0.2}, "Marcus's_barrier_eV": {"HSE06": 0.52, "DD-r²SCAN": 1.35, "HISS": 0.29}, "emitted_light_eV": {"HSE06": 0.7, "DD-r²SCAN": 0.91, "HISS": 0.66}, "its_width_at_0_K_eV": {"HSE06": 0.21, "DD-r²SCAN": 0.19, "HISS": 0.23}, "doubts_on_the_cross_section": "In HSE06 the capture releases over three times its relaxation energy, where one vibration gives far too little, and other routes usually take over.", "direct_multiphonon_cross_section_at_300_K_cm²": {"HSE06": 4.4e-20, "HISS": 6.4e-20}, "its_range_among_the_hybrids_in_decades": 0.2, "in_HSE06": {"coupling_eV_per_u½Å": 0.0045, "coupling_taken_at": "Li_In(-1)", "Sommerfeld_factor_at_300_K": 0.18, "coefficient_at_300_K_cm³_per_s": 1.8e-12, "cross_section_cm²": {"150 K": 1.6e-22, "450 K": 4.6e-19}, "its_activation_energy_near_300_K_eV": 0.18}}, "hole_capture": {"reaction": "Li_In(-2) + h⁺ → Li_In(-1)", "centre": "attractive", "energy_released_eV": {"HSE06": 0.32, "DD-r²SCAN": 0.36, "HISS": 0.53}, "barrier_rests_on_an_extended_curve_in": "HSE06, DD-r²SCAN and HISS", "barrier_on_the_curves_eV": {"HSE06": 0.01, "DD-r²SCAN": 0.12, "HISS": 0.02}, "Marcus's_barrier_eV": {"HSE06": 0.0, "DD-r²SCAN": 0.06, "HISS": 0.0}, "absorbed_light_that_frees_the_carrier_eV": {"HSE06": 0.65, "DD-r²SCAN": 0.57, "HISS": 1.07}, "doubts_on_the_cross_section": "A value over 6.2e-14 cm² passes what s-wave scattering allows at 300 K, so it only shows that the capture is very fast.", "direct_multiphonon_cross_section_at_300_K_cm²": {"HSE06": 2.3e-12, "DD-r²SCAN": 1.2e-13, "HISS": 2.3e-12}, "its_range_among_the_hybrids_in_decades": 1.3, "in_HSE06": {"coupling_eV_per_u½Å": 0.043, "coupling_taken_at": "Li_In(-1)", "Sommerfeld_factor_at_300_K": 11.0, "coefficient_at_300_K_cm³_per_s": 3.3e-05, "cross_section_cm²": {"150 K": 4.3e-12, "450 K": 1.5e-12}, "its_activation_energy_near_300_K_eV": -0.03}}, "agreement_between_methods": {"the_level_lies": {"in the gap's lower half": "HSE06, DD-r²SCAN and HISS"}, "the_lower_barrier_on_the_curves_is": {"the hole's": "HSE06 and HISS"}, "the_electron's_capture_is": {"inverted": "HSE06, DD-r²SCAN and HISS"}, "the_hole's_capture_is": {"inverted": "HSE06, DD-r²SCAN and HISS"}, "range_of_λ_among_the_hybrids_as_percent_of_its_mean": 99}, "atoms_in_HSE06": {"orbital_that_takes_the_carrier": "By Löwdin's projections at x = 0.25 and one k-point, which can make like atoms differ, it has 44% on P4 (mostly p), and 15% on the half of the atoms that is furthest from the defect.", "bonds_and_near_distances_that_change_most_Å_from_-1_to_-2": ["P4–Li1 2.777 → 2.451", "In1–P4 2.553 → 2.510", "In2–P4 2.553 → 2.510", "In3–P4 2.550 → 2.511", "In2–P5 2.549 → 2.578", "P6–In1 2.549 → 2.578"], "columns": "atom | place at x = 0, in Å from the defect's middle | move to x = 1, in Å | moments at x = 0 and 1, in μB | Bader charges likewise", "nearest_atoms": ["Li1 | 0.00 0.00 0.00 | -0.05 -0.06 0.06 | 0.03 0.00 | 0.86 0.85", "P1 | -1.49 1.35 -1.35 | 0.03 0.01 -0.01 | 0.02 0.00 | -1.06 -1.04", "P2 | 1.35 -1.50 -1.35 | 0.01 0.03 -0.01 | 0.03 0.00 | -1.06 -1.04", "P3 | 1.35 1.36 1.50 | 0.01 0.01 -0.03 | 0.03 0.00 | -1.06 -1.04", "P4 | -1.60 -1.60 1.60 | 0.13 0.14 -0.14 | 0.52 0.00 | -0.84 -1.04", "In1 | -3.00 0.01 3.00 | 0.04 -0.11 -0.05 | 0.02 0.00 | 0.97 0.97", "In2 | -3.00 -3.00 -0.01 | 0.04 0.05 0.11 | 0.02 0.00 | 0.97 0.97", "In3 | 0.00 -3.01 3.01 | -0.10 0.05 -0.05 | 0.02 0.00 | 0.97 0.97", "P5 | -1.51 -4.48 -1.45 | -0.01 0.02 0.03 | 0.00 0.00 | -0.99 -0.99", "P6 | -1.51 1.45 4.48 | -0.01 -0.03 -0.02 | 0.00 0.00 | -0.99 -0.99"]}, "curves_in_HSE06": {"columns": "x | Q in u½Å | the cell's energy in eV above its own minimum, of Li_In(-1) | of Li_In(-2). Brackets mark a point that the curve leaves out, as one charge's electrons are changing their state there or before it, and a dash one that wasn't obtained.", "points": ["-3.69 | -11.30 | 2.585 | –", "-2.73 | -8.37 | 1.396 | (3.033)", "-1.84 | -5.65 | 0.609 | (1.961)", "-1.27 | -3.89 | 0.272 | 1.335", "0.00 | 0.00 | 0.000 | 0.301", "0.25 | 0.77 | 0.006 | 0.175", "0.50 | 1.53 | (0.018) | 0.081", "0.75 | 2.30 | (0.030) | 0.021", "1.00 | 3.06 | (0.051) | 0.000", "1.65 | 5.06 | (0.221) | 0.168", "2.20 | 6.75 | – | 0.649", "2.69 | 8.25 | – | 1.456", "3.14 | 9.63 | – | 2.667"]}, "host_crystal": {"primitive_cell_Å": ["2.9534 -2.9534 0.0000", "-2.9534 0.0000 -2.9533", "2.9534 2.9534 0.0000"], "supercell_matrix": [[-3, -6, -3], [-3, 0, 3], [-3, 0, -3]], "nearest_image_Å": 17.7, "means_over_directions_in_r²SCAN": {"optical_permittivity": 9.74, "static_permittivity": 12.7, "mean_longitudinal_optical_phonon_meV": 42}, "masses_of_one_band_and_valley_in_HSE06": {"electron": {"density_of_states": 0.081, "harmonic_mean": 0.081}, "hole": {"density_of_states": 0.68, "harmonic_mean": 0.17}}}, "notes_on_the_results": {"notes_with_values_in_HSE06_unless_they_name_another_method": ["In r²SCAN a carrier spread over the cell on relaxing, so there are no values.", "In this host bonds that should be equal can come out slightly unequal. "]}, "run_times": ["HSE06 relaxation and search for lower electronic states in our DFT code, 3 runs (216 atoms): 27 to 36 s each on one H100.", "HSE06 in our DFT code: both charges' relaxations, the points of both curves, and the searches for lower electronic states (216 atoms): 248 s on one H100.", "HSE06 relaxation of the perfect supercell, and band edges in the primitive cell, in our DFT code (216 atoms): 16 s on one H200.", "HSE06 electron–phonon couplings with the band edges in our DFT code (216 atoms): 154 s on one H100.", "DD-r²SCAN in our DFT code: both charges' relaxations, the points of both curves, and the searches for lower electronic states (216 atoms): 368 s on one H100.", "DD-r²SCAN relaxation of the perfect supercell, and band edges in the primitive cell, in our DFT code (216 atoms): 21 s on one H200.", "HISS in our DFT code: both charges' relaxations, the points of both curves, and the searches for lower electronic states (216 atoms): 301 s on one H100.", "HISS relaxation of the perfect supercell, and band edges in the primitive cell, in our DFT code (216 atoms): 27 s on one H200.", "r²SCAN in our DFT code: both charges' relaxations, the points of both curves, and the searches for lower electronic states (216 atoms): 2,217 s on 32 vCPUs (Intel Xeon).", "r²SCAN relaxation of the perfect supercell, and band edges in the primitive cell, in our DFT code (216 atoms): 27 s on 32 vCPUs (AMD EPYC)."]}